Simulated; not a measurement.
{"formula": "K4BeAs2", "space_group": "R-3m", "property": "Seebeck coefficient against doping and temperature", "of": {"carriers": "holes"}, "method": {"name": "Boltzmann equation at a constant relaxation time, on r²SCAN's bands with spin–orbit coupling and without rVV10", "program": "The DFT code and BoltzTraP2 26.3.1", "known_error": "In our only tests with gaps over 1 eV in r²SCAN, on three oxides and TiCoSb, whose gaps reach 2.2 eV, it fell short of all 14 measured coefficients, typically by a third. Our checks add no k-points between the lines that a note describes, so a value can occasionally be off by several times what they show, above all where many bands cross near an edge, as in a supercell."}, "notes": ["Each mass is that of one parabolic band with as many holes and the same conductivity or Seebeck coefficient.", "The values without an axis are for grains of all orientations side by side.", "While one sign of carrier conducts, the coefficient depends on how the relaxation time changes with energy, and not on its length. The second set of values has scattering in proportion to the density of states, which in doped crystals missed measurements by more, nearly always falling short, and sometimes had the wrong sign.", "Doping only moves the Fermi level in the static crystal's bands, which is crude at 10²¹ per cm³. Phonon drag and polarons are left out, and whether the crystal can be so doped or so heated isn't calculated.", "The remaining notes are on the crystal's structure and ground state.", "The gap in r²SCAN+rVV10 is typically 20 to 30% too narrow, by our tests."], "caution": "Some of these results are doubtful; see the notes after them.", "structure": {"cell": {"a": 5.631, "c": 25.733}, "sites": [["K", "6c", 0, 0, 0.2085], ["K", "6c", 0, 0, 0.3756], ["Be", "3a", 0, 0, 0], ["As", "6c", 0, 0, 0.0803]], "relaxed_in": "r²SCAN+rVV10", "starting_structure": "a measured one from the Crystallography Open Database"}, "values": {"net_doping_per_cm3": [1e+18, 1e+19, 1e+20, 1e+21], "seebeck_coefficient_microvolt_per_K": {"300 K": [780, 581, 383, 185], "600 K": [811, 613, 414, 212], "900 K": [734, 625, 427, 224]}, "seebeck_coefficient_with_scattering_by_density_of_states_microvolt_per_K": {"300 K": [719, 522, 330, 186], "600 K": [836, 638, 440, 248], "900 K": [-565, 597, 462, 262]}, "seebeck_coefficient_by_axis_microvolt_per_K": {"a": {"300 K": [789, 590, 392, 193], "600 K": [816, 618, 419, 216], "900 K": [761, 628, 430, 227]}, "c": {"300 K": [720, 522, 323, 122], "600 K": [754, 555, 356, 150], "900 K": [401, 577, 383, 182]}}, "conductivity_over_relaxation_time_1e18_per_ohm_m_s": {"300 K": [0.0052, 0.052, 0.51, 4.8], "600 K": [0.004, 0.04, 0.4, 3.8], "900 K": [0.0036, 0.034, 0.34, 3.3]}, "conductivity_over_relaxation_time_by_axis_1e18_per_ohm_m_s": {"a": {"300 K": [0.0067, 0.067, 0.67, 6.4], "600 K": [0.0056, 0.056, 0.55, 5.3], "900 K": [0.005, 0.048, 0.48, 4.7]}, "c": {"300 K": [0.002, 0.02, 0.2, 1.5], "600 K": [0.00098, 0.0098, 0.096, 0.81], "900 K": [0.00083, 0.0066, 0.065, 0.56]}}, "undoped_seebeck_coefficient_microvolt_per_K": {"900 K": -676}, "undoped_seebeck_coefficient_with_scattering_by_density_of_states_microvolt_per_K": {"900 K": -693}, "undoped_seebeck_coefficient_by_axis_microvolt_per_K": {"a": {"900 K": -648}, "c": {"900 K": -735}}, "undoped_conductivity_over_relaxation_time_1e18_per_ohm_m_s": {"900 K": 0.0041}, "undoped_conductivity_over_relaxation_time_by_axis_1e18_per_ohm_m_s": {"a": {"900 K": 0.0042}, "c": {"900 K": 0.0039}}, "undoped_carriers_of_each_sign_per_cm3": {"900 K": 4.6e+16}, "fermi_level_below_the_valence_band_top_eV": {"300 K": [-0.16, -0.1, -0.04, 0.02], "600 K": [-0.39, -0.27, -0.15, -0.02], "900 K": [-0.62, -0.44, -0.26, -0.07]}, "conductivity_mass_in_electron_masses": {"300 K": [5.4, 5.4, 5.5, 5.9], "600 K": [7.0, 7.0, 7.0, 7.4], "900 K": [8.2, 8.2, 8.2, 8.6]}, "seebeck_mass_in_electron_masses": {"300 K": [9.2, 9.2, 9.1, 8.4], "600 K": [5.9, 5.9, 5.8, 5.3], "900 K": [4.3, 4.3, 4.3, 3.9]}, "highest_power_factor_over_relaxation_time_1e10_W_per_m_K2_s": {"300 K": 16, "600 K": 17, "900 K": 17}, "doping_at_that_power_factor_per_cm3": {"300 K": 1e+21, "600 K": 1e+21, "900 K": 1e+21}, "seebeck_coefficient_at_that_power_factor_microvolt_per_K": {"300 K": 188, "600 K": 212, "900 K": 224}, "gap_of_these_bands_eV": 1.34}, "ground_state": {"method": "r²SCAN+rVV10", "program": "dft", "energy_above_hull_meV_per_atom": 0, "magnetic_order": "none"}, "notes_on_the_results": {"notes": ["The undoped crystal's own electrons and holes change the coefficient by 10 μV/K or more up to 10¹⁸ per cm³ at 900 K, and the second set's often at heavier doping and lower temperature too. Those values hang on the gap, and on giving electrons and holes the same relaxation time. r²SCAN usually makes a gap too narrow. HSE06 gives these bands a gap of 1.55 eV.", "The holes are so heavy that they may hop rather than move in bands, which the calculation assumes.", "The bands have a gap of 1.34 eV, against a gap of 1.38 eV without spin–orbit coupling.", "Within 0.3 eV of their top, the valence bands have maxima at Γ (one valley) and at Γ (one valley, 0.14 eV lower).", "The sums count the calculated bands' states within 1.2 eV of the band edges, with BoltzTraP2's limit on the Fermi function's argument (fd._FD_XMAX) set to 60. For the second set, our script finds the mean squared velocity at each energy in bins of 0.005 meV, on up to eight randomly shifted k-meshes.", "BoltzTraP2 interpolated the bands from 271 k-points that symmetry leaves distinct, and misses further points near the edges by about 1 meV. The crystal's lattice planes lie up to 8.6 Å apart, so each k-point near a band edge was put on a line of 16 across the zone, at right angles to those planes. As a check, the sums were repeated with lines of half as many, and with a Fourier series that is smoother from one line to the next, each time with other random shifts. That changes the given tables of Seebeck coefficients and conductivities by 1% or less, with a coefficient's size taken as at least 86 μV/K and at most 500.", "The undoped values hang on the gap, and the coefficient above all on the assumption that electrons and holes have the same relaxation time. At 900 K they hold only for a perfect crystal, since a real one's defects can outnumber so few carriers. At 300 and 600 K so few carriers cross the gap that they aren't given.", "The highest power factor is sought among the dopings of 10¹⁷ to 10²¹ per cm³ that give the coefficient the carriers' own sign, and leave the Fermi level within 0.5 eV of the gap. At 600 and 900 K it is still rising at one of those limits."]}, "run_times": {"this_property": ["r²SCAN single point, 2 runs (7 atoms): 5 s (49 k-points) and 6 s (196 k-points) on 4 vCPUs (AMD EPYC).", "r²SCAN single point with band energies, 2 runs (7 atoms, 49 k-points): 6 s (bands at 20 k-points) and 8 s (bands at 36 k-points) on 4 vCPUs (AMD EPYC).", "r²SCAN+SOC single point with band energies, 3 runs (7 atoms, 49 k-points): from 8 s (bands at 22 k-points) to 18 s (bands at 73 k-points) on 16 vCPUs (Intel Xeon), summing to 38 s.", "r²SCAN+SOC single point with band energies (7 atoms, 49 k-points, bands at 178 k-points): 54 s on 4 vCPUs (Intel Xeon).", "BoltzTraP2, band interpolation and Boltzmann transport, 3 runs (7 atoms, 6 bands): from 11 s to 14 s (both of those: 271 irreducible k-points) on 4 vCPUs (AMD EPYC), summing to 38 s.", "BoltzTraP2, band interpolation and search for valleys (7 atoms, 6 bands, 99 irreducible k-points): 2 s on 4 vCPUs (AMD EPYC).", "Together these used 18 vCPU-minutes."]}}